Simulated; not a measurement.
{"formula": "Na2LiAs2", "space_group": "C2/m", "property": "plasma frequency and Fermi velocity", "method": {"name": "r²SCAN", "program": "The DFT code and BoltzTraP2 26.3.1", "known_error": "In our tests on 28 metals, its plasma frequencies missed the measured ones by 13% in the median and were mostly too high, most of all in the magnets Fe and FeSn, at 1.7 and 2.6 times the measured."}, "notes": ["BoltzTraP2 interpolated the bands from 295 irreducible k-points. The sums over the Fermi surface are at 300 K, without spin–orbit coupling. The plasma frequency is Drude's, unscreened. All electrons are taken to have one mean free path λ, which isn't calculated. Correlations that make electrons heavier are left out."], "values": {"plasma_frequency_eV": 2.94, "rms_fermi_velocity_1e5_m_per_s": 4.71, "resistivity_times_mean_free_path_1e-16_ohm_m2": 27.3, "lowest_plasma_frequency_eV": 2.04, "highest_plasma_frequency_eV": 3.57, "resistivity_times_mean_free_path_along_best_axis_1e-16_ohm_m2": 20.0, "resistivity_times_mean_free_path_along_worst_axis_1e-16_ohm_m2": 50.7}, "structure": {"cell": {"a": 11.059, "b": 4.359, "c": 10.249, "beta": 119.36}, "sites": [["Na", "4i", 0.01, 0, 0.1826], ["Na", "4i", 0.1896, 0, 0.6012], ["Li", "4i", 0.2749, 0, 0.1257], ["As", "4i", 0.3749, 0, 0.9398], ["As", "4i", 0.4884, 0, 0.61]], "relaxed_in": "r²SCAN", "starting_structure": "a calculated one from the Alexandria database"}, "ground_state": {"method": "r²SCAN", "program": "dft", "energy_above_hull_meV_per_atom": 39, "magnetic_order": "none"}, "notes_on_the_results": {"notes": ["The plasma frequency is 3.57 eV along b, 3.01 at 17° from a and 2.04 at 17° from the normal to the ab plane, with a root mean square of 2.94. On their own k-mesh, these sums have 0.32 states per eV and atom at the Fermi level.", "The resistivity times λ is 20.0 × 10⁻¹⁶ Ω m² along b, 24.8 at 18° from a and 50.7 at 18° from the normal to the ab plane, with a harmonic mean of 27.3."]}, "run_times": {"this_property": ["r²SCAN single point with band energies, 3 runs (10 atoms, 240 k-points): from 6 s (bands at 295 k-points) to 13 s (bands at 124 k-points) on 16 vCPUs, summing to 28 s.", "BoltzTraP2, band interpolation and Boltzmann transport, 2 runs (10 atoms, 4 bands): 2 s (124 irreducible k-points) and 2 s (295 irreducible k-points) on 4 vCPUs (AMD EPYC).", "Together these used 7.7 vCPU-minutes."]}}